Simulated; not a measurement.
{"formula": "TaN", "space_group": "Fm-3m", "property": "relaxed structure and ground state", "method": {"name": "RPBE", "program": "dft", "in_general": "The crystal is relaxed with density functional theory in a plane-wave PAW code, using RPBE, a GGA functional, with spin. DFT starts from a learned potential's guess (PET-MAD or PET-OMat) where that lies near the starting structure, and from the starting structure too where the guess goes far. A few collinear magnetic orders are tried wherever a moment survives, and the relaxation keeps the starting symmetry unless such an order lowers it. All this is at 0 K, for perfectly ordered crystals, without zero-point energy, spin–orbit coupling, a Hubbard U or long-range dispersion forces."}, "values": {"volume_Å3_per_atom": 10.93, "density_g_per_cm3": 14.81, "formation_energy_eV_per_atom": -0.643, "band_gap_eV": 0.0, "magnetic_order": "none"}, "structure": {"cell": {"a": 4.438}, "sites": [["Ta", "4a", 0, 0, 0], ["N", "4b", 0.5, 0.5, 0.5]], "relaxed_in": "RPBE", "starting_structure": "a calculated one from the Materials Project", "before_relaxation": {"space_group": "Fm-3m", "cell": {"a": 4.423}, "sites": [["Ta", "4a", 0, 0, 0], ["N", "4b", 0.5, 0.5, 0.5]]}}, "notes_on_the_results": {"notes": ["Relaxed TaN: space group Fm-3m, 2 atoms in the primitive cell, 10.93 Å³ per atom, 14.81 g/cm³", "Neighbours: Ta has 6 N at 2.22 Å and 12 Ta at 3.14 Å [TaN₆ octahedron]. N has 6 Ta at 2.22 Å.", "Formation energy: −0.643 eV per atom, from bcc Ta (space group Im-3m) and N₂ molecules.", "Magnetism: no moments. No lower state came from starting with parallel spins.", "Band gap (RPBE): none, so it is a metal. The density of states at the Fermi level, averaged over about 0.1 eV, is 0.39 per eV per atom."]}, "run_times": {"this_calculation": ["RPBE single point, 4 runs (2 atoms): from 1 s (432 k-points, spin-polarised) to 3 s (14×14×14 k-mesh, spin-polarised, light settings) on 4 vCPUs (Intel Xeon), summing to 7 s.", "RPBE relaxation, 2 runs (2 atoms): 5 s (16×16×16 k-mesh, 5 steps) and 8 s (21×21×21 k-mesh, 4 steps) on 4 vCPUs (Intel Xeon).", "RPBE single point with band energies (2 atoms, 2,000 k-points, bands at 298 k-points): 2 s on 4 vCPUs (Intel Xeon).", "Together these used 88 vCPU-seconds."]}}